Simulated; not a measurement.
{"formula": "C12H24N3O12Sm", "space_group": "R3", "property": "effective masses", "method": {"name": "r²SCAN+rVV10 without spin–orbit coupling or phonons, as the bare bands' conductivity masses, averaged over each edge's carriers at 300 K", "program": "Our DFT code and BoltzTraP2 26.3.1"}, "notes": ["A carrier's mass is the harmonic mean over directions.", "The distance to the next band is the least at one k-point, among the states within 0.1 eV of the edge.", "A density-of-states mass gives the effective density of states at 300 K, and can lie under the conductivity mass where a band isn't parabolic.", "Real 4f levels, which are left out, can lie within the gap, and then take the place of a band edge.", "Coordinates of k are in the reciprocal axes of the conventional cell.", "The remaining notes are on the crystal's structure and ground state.", "Sm is calculated as trivalent, with its 4f electrons held in the core, so their moment and levels are left out. Its PAW file is pslibrary's, regenerated with an added f projector that was set by agreement with VASP.", "Sm's empty 4f level may really lie below the conduction band, and narrow the gap.", "The gap in r²SCAN+rVV10 is usually too narrow, unless a real 4f level lies inside it."], "values": {"electron_mass_mₑ": 9.7, "electron_masses_by_direction_mₑ": {"in the ab plane": 15, "along c": 5.7}, "electron_density_of_states_mass_mₑ": 11, "effective_density_of_conduction_states_at_300_K_per_cm3": 9.7e+20, "conduction_bottom_at": "zone-boundary point k = (0.5, 0, 0.5)", "distance_to_the_next_conduction_band_eV": 0.0, "hole_mass_mₑ": 15, "hole_masses_by_direction_mₑ": {"in the ab plane": 29, "along c": 7.9}, "hole_density_of_states_mass_mₑ": 11, "effective_density_of_valence_states_at_300_K_per_cm3": 9.3e+20, "valence_top_at": "near k = (0.03, 0.97, 0.04)", "distance_to_the_next_valence_band_eV": 0.0}, "structure": {"cell": {"a": 16.011, "c": 5.942}, "sites": [["N", "9b", 0.0707, 0.8157, 0.006], ["H", "9b", 0.0093, 0.1126, -0.0306], ["H", "9b", 0.0283, 0.3966, 0.8397], ["H", "9b", 0.0282, 0.4853, 1.0169], ["H", "9b", 0.0185, 0.7307, 0.7154], ["H", "9b", 0.0435, 0.8261, 0.1511], ["H", "9b", 0.1517, 0.7302, 0.5244], ["H", "9b", 0.1426, 0.4145, 0.2241], ["H", "9b", 0.1877, 0.0591, 0.1385], ["Sm", "3a", 0, 0, 0.3938], ["C", "9b", 0.0139, 0.5016, 0.6591], ["C", "9b", 0.0118, 0.7863, 0.8065], ["C", "9b", 0.0327, 0.8672, 0.6429], ["C", "9b", 0.1126, 0.3372, 0.1998], ["O", "9b", -0.0036, 0.8439, 0.4488], ["O", "9b", 0.0452, 0.1243, 0.7025], ["O", "9b", 0.1169, 0.0206, 0.1202], ["O", "9b", 0.1588, 0.3599, 0.8101]], "relaxed_in": "r²SCAN+rVV10", "starting_structure": "a measured one from the Crystallography Open Database"}, "ground_state": {"method": "r²SCAN+rVV10", "program": "our DFT code", "energy_above_hull_meV_per_atom": 89, "magnetic_order_without_4f_moments": "none"}, "notes_on_the_results": {"notes": ["The remaining notes are on the crystal's structure and ground state.", "Its volume ends 7% smaller than in the measured structure from which it began. The calculation leaves out thermal and zero-point expansion."], "on_the_method": {"known_error": "We have no test on crystals of molecules or on bands as narrow as its electrons' and holes', whose masses depend strongly on the functional, and whose real carriers often hop as small polarons."}}, "run_times": {"this_property": ["Our DFT code, r²SCAN+rVV10 single point with band energies, 5 runs (52 atoms, 28 k-points): from 9 s (bands at 1 k-point) to 2.2 min (bands at 320 k-points) on 16 vCPUs (Intel Xeon), summing to 5.2 min.", "BoltzTraP2, band interpolation and Boltzmann transport (52 atoms, 12 bands, 162 irreducible k-points): 5 s on 4 vCPUs (Intel Xeon).", "Together these used 84 vCPU-minutes."]}}